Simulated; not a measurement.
{"formula": "Hf2Se3S", "space_group": "P-3m1", "property": "large polarons", "method": {"name": "r²SCAN+rVV10, by Fröhlich's model and Feynman's solution of it, from the band masses, the Born charges and the vibrations at Γ, with the response to a field in r²SCAN", "program": "dft", "known_error": "In our tests on six simple semiconductors and halides, the electrons' coupling lay within 20% of the value that follows from measurements in five (listed by Devreese, arXiv:cond-mat/0004497) and was half of it in CuCl (whose measured phonon we took from memory), and holes, edges of d or f bands and compounds of Pb, Bi or Po weren't tested."}, "notes": ["Spin–orbit coupling is left out. Where an edge is made of the levels of Hf or Se, other than s levels, it can change that carrier's mass severalfold, and the other values change with the mass.", "Masses are in electron masses, at the polar phonons' energy from each band edge, and α is the Fröhlich coupling. The model leaves out short-range forces, which can trap a carrier whatever its α.", "The remaining notes are on the crystal's structure and ground state.", "With spin–orbit coupling a gap in r²SCAN+rVV10 is usually too narrow, so it needn't be nearer the real one than the gap without."], "caution": "Some of these results are doubtful; see the notes after them.", "structure": {"cell": {"a": 7.438, "c": 6.157}, "sites": [["Hf", "1a", 0, 0, 0], ["Hf", "3e", 0.5, 0, 0], ["Se", "6i", 0.1664, 0.8336, 0.2564], ["S", "2d", "1/3", "2/3", 0.7757]], "relaxed_in": "r²SCAN+rVV10", "starting_structure": "a calculated one from the Alexandria database"}, "values": {"electron_frohlich_coupling": 1.26, "electron_polaron_binding_meV": 33, "electron_polaron_mass_m_e": 0.73, "hole_frohlich_coupling": null, "hole_polaron_binding_meV": null, "hole_polaron_mass_m_e": null, "mean_longitudinal_polar_phonon_meV": 26}, "ground_state": {"method": "r²SCAN+rVV10", "program": "dft", "energy_above_hull_meV_per_atom": 3, "magnetic_order": "none"}, "notes_on_the_results": {"notes": ["ε∞ is 9.07 and ε₀ is 30.1, and 1/ε∞ − 1/ε₀, as a mean over directions, is 0.0726. The longitudinal polar modes that screen most lie between 19 and 32 meV.", "Electrons, at A: the conductivity mass is 0.57, and α uses ⟨√m⟩² = 0.57, over 2 bands. Summed over the polar modes, α is 1.26, and with a mean phonon of 25 meV the length √(ħ/2mω) is 16.3 Å. The polaron is bound by 32.6 meV, and its mass is 0.73. By direction and band, the masses run from about 0.27 to 1.4 or more, so one mass stands for them only roughly.", "Holes, at Γ: the conductivity mass is 0.41, and α uses ⟨√m⟩² = 0.63, over 3 bands. Summed over the polar modes, α is 1.29, and with a mean phonon of 26 meV the length √(ħ/2mω) is 15.3 Å. The polaron is bound by 33.6 meV, and its mass is 0.54. With the band's anisotropy, the coupling adds to the polaron's mass, to first order, as α = 1.47 would in a round band. By direction and band, the masses run from about 0.18 to 61 or more, so one mass stands for them only roughly. The conductivity mass and the polaron's mass are unsure, since they depend on how the band is interpolated and averaged between the calculated directions. The band is no ellipsoid, and by a rough estimate its warping could change the polaron's mass by over a fifth. None of these numbers for the holes counts as a value, since in some directions their band turns back short of the energy at which its mass is fitted, so that the fitted masses jump from one direction to the next, and since in r²SCAN+rVV10 another valley, or a flat stretch of the band, lies within 0.05 eV of their edge, and the model leaves that out.", "Each band within 0.12 eV of an edge is calculated out to 0.4 Å⁻¹ from it, and interpolated smoothly between the calculated directions. The conductivity mass is from the carriers' mean squared speed in those bands, by Boltzmann's weights. Their kT is set to two fifths of the phonons' energy, so that a parabolic band's current would be carried at that energy.", "For the coupling and the range of masses, a band is taken as a parabola in each direction, which understates α and the polaron's mass where it flattens further out. Where it doesn't reach the phonons' energy, the parabola is fitted where it comes nearest to that, and is rough. In the coupling, a split-off band counts by its Boltzmann factor at 300 K, or is left out if it's over 0.04 eV away and flat in some direction. A polaron's mass is the conductivity mass times the factor that Feynman's whole solution gives for the ellipsoid that best fits its band.", "With so narrow a calculated gap, ε∞ and a light band's mass can be far off, and the polarons' values with them.", "The remaining notes are on the crystal's structure and ground state.", "At its size, the gap in r²SCAN+rVV10 is typically 20 to 40% too narrow, by our tests, and can be under half the real one."]}, "run_times": {"this_property": ["r²SCAN+rVV10 finite-difference Γ-point phonons with their ground state (12 atoms, 5×5×5 k-mesh): 1.8 min on 16 vCPUs (AMD EPYC).", "r²SCAN DFPT permittivity and Born charges with their ground state (12 atoms, 5×5×5 k-mesh, 252-point k-mesh for the density and further k-points of its own for the field's response): 99 s on 16 vCPUs (AMD EPYC).", "r²SCAN+rVV10 single point with band energies, 2 runs (12 atoms, 5×5×5 k-mesh, bands at 56 k-points): 13 to 15 s each on 16 vCPUs (AMD EPYC).", "Together these used 63 vCPU-minutes."]}}